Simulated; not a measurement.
{"formula": "CaMg(AsO4)F", "space_group": "C2/c", "property": "point defect", "of": {"defect": "Mo on As's site"}, "method": {"name": "r²SCAN supercell at one k-point, searched from several starting structures in PBEsol, corrected for its size, and set against HSE06's band edges", "program": "VASP 6.6.1, with our DFT code for the band edges and the permittivity, our DFT code for the search for higher spins, and pydefect 0.10.1 for the correction", "known_error": "Twenty donors' levels were 0.15 eV from measured ones on average, but the seven deeper than 0.1 eV were 0.4 off and the worst 1.4; formation energies were 0.5 eV off for Schottky and Frenkel pairs, nearly all in halides, and a like calculation of neutral oxygen vacancies was 0.8 eV off."}, "notes": ["Charges from +1 to −1 were calculated, in a supercell of 80 atoms whose images lie 10.0 Å apart. There, at one mean-value k-point, away from Γ, VASP relaxed eight defect structures with PBEsol, and then, with r²SCAN, the best at each charge that the defect held. A relaxation stops, often at its first step in the second functional, once it is predicted to gain under 4 meV more in the first or 8 meV in the second, and that gain is counted. One that runs out of steps may have up to 50 meV left. The size correction (after Kumagai and Oba) uses a static permittivity of 7.9 to 15.1 by axis.", "Where Mo has a partly filled d or f shell, its levels are less sure, since r²SCAN misplaces such a shell.", "The remaining notes are on the crystal's structure and ground state.", "The gap in r²SCAN is typically 20 to 30% too narrow, by our tests."], "values": {"host_band_gap_eV": 6.32, "stable_charges": [1, 0, -1], "transition_levels": [{"charges": "+1/0", "above_valence_band_eV": 4.55, "below_conduction_band_eV": 1.77}, {"charges": "0/-1", "above_valence_band_eV": 5.59, "below_conduction_band_eV": 0.73}], "formation_energy_with_fermi_level_at_valence_band_top_eV": {"+1": -3.3, "0": 1.25, "-1": 6.84}, "formation_energy_with_fermi_level_in_mid_gap_eV": -0.14, "growth_for_these_energies": {"favours_the_defect": "most", "chemical_potentials_from_elements_at_0_K_eV": {"Mo": -2.21, "As": 0.0}, "in_equilibrium_with": ["elemental As", "solid CaF₂ from the Materials Project", "solid MgF₂ from the Materials Project", "solid MgO from the Materials Project", "solid CaMoO₄ from the Materials Project"]}, "unpaired_electrons": {"+1": 0, "0": 1, "-1": 2}, "capture_of_a_carrier": {"charge_before": 0, "captures": "hole", "zero_phonon_line_eV": 4.55, "relaxation_energy_eV": 1.49, "mean_phonon_energy_meV": 74, "huang_rhys_factor": 20.1, "classical_barrier_to_nonradiative_capture_eV": 1.57, "emission_peak_if_radiative_eV": 3.06, "emission_width_at_300_K_eV": 0.83}}, "structure": {"cell": {"a": 6.698, "b": 8.944, "c": 7.066, "beta": 113.42}, "sites": [["Ca", "4e", 0, 0.3322, 0.25], ["Mg", "4a", 0, 0, 0], ["As", "4e", 0, 0.6787, 0.25], ["O", "8f", 0.1133, 0.2151, 0.6203], ["O", "8f", 0.179, 0.438, 0.9231], ["F", "4e", 0, 0.0818, 0.25]], "relaxed_in": "r²SCAN", "starting_structure": "a measured one from the Crystallography Open Database"}, "ground_state": {"method": "r²SCAN", "program": "our DFT code", "energy_above_hull_meV_per_atom": 0, "magnetic_order": "none"}, "notes_on_the_results": {"notes": ["Aligned by the mean electrostatic potential, HSE06's valence-band top lies 0.83 eV below r²SCAN's, and its conduction-band bottom 0.39 eV above r²SCAN's, whose gap is 5.10 eV with the supercell's settings. Unless it is said below, a deep level stays put while those edges move, so its depth changes by that edge's shift.", "At a charge of +1, it has 4 O at 1.78 Å, where As had 4 O at 1.69 Å. At a charge of 0, with one unpaired electron and 81% of the atoms' spin on one Mo, it has 4 O at 1.83 Å, where As had 4 O at 1.69 Å. At a charge of −1, with two unpaired electrons and 84% of the atoms' spin on one Mo, it has 4 O at 1.88 to 1.92 Å, where As had 4 O at 1.69 Å.", "Where a closed shell's last filled and first empty orbitals lay close in energy and were at least partly localised, our DFT code relaxed it in r²SCAN both without spin and as a triplet. For the charge of −1, where they lay 0.87 eV apart, the triplet was then relaxed in VASP too, and there it lies 0.39 eV lower than the closed shell, and so takes its place. No state with opposed spins and no net moment was sought.", "At a charge of 0 the defect can capture a hole from the valence-band top, which frees 4.55 eV. The atoms then move, by 3.1 amu^½ Å in mass-weighted distance, and give 1.49 eV to phonons, so the emission peaks at 3.06 eV. Of that relaxation, 0.53 eV is the correction for the cell's size, mostly for the ions' polarisation beyond it. The motion and its forces are only those within the cell. By the forces that set off that motion, the phonons' mean energy is 74 meV, and so the Huang–Rhys factor is 20. That makes the band 0.78 eV wide at half its height in the cold, and 0.83 eV at 300 K. The two states' parabolas cross 1.6 eV up, which is the classical barrier to capture without light. Any error in HSE06's gap passes into these energies. Stiff modes rule the phonons' mean energy, so the Huang–Rhys factor is a lower bound. The hole is taken from its band's edge, though by this method it first traps itself in this crystal, by 1.13 eV, which would lower the zero-phonon line by as much. In our tests in GaN, this method's emission peaks were 0.15 to 0.9 eV too low.", "F₂ and O₂ are taken as no richer than at 1000 K and 1 bar, and all else is at 0 K. With the Fermi level less than 3.30 eV above the valence-band top its energy is below zero, so it would form until it had pushed the Fermi level back.", "By this method, the last electron at a charge of −1 is bound hardly more deeply, if at all, than one that traps itself in the perfect crystal, which gains 0.97 eV with its self-interaction avoided. So it may belong or pass to the host, and that charge may not be stable. Each charge's spin was chosen in PBEsol, unless a triplet was run as above, and at a k-point that splits degenerate levels, so a higher one may be the true one. Only the nearest neighbours are listed, so longer bonds may be left out. HSE06 often makes so wide a gap too narrow, by a few tenths of an eV or, in the widest, by over 2 eV, so levels may lie further from one edge or both than is given, and one just inside the true gap may be missed. The edges' error also passes into the formation energies of charged states, and of those with a shallow or localised carrier."]}, "run_times": {"this_property": ["Our DFT code, r²SCAN single point (16 atoms, 48 k-points): 9 s on 4 vCPUs (AMD EPYC).", "Our DFT code, HSE06 single point (16 atoms, 30 k-points): 32 s on 16 vCPUs (AMD EPYC).", "Our DFT code, r²SCAN single point with band energies (16 atoms, 120 k-points, bands at 4 k-points): 16 s on 4 vCPUs (AMD EPYC).", "Our DFT code, r²SCAN DFPT Γ-point phonons, permittivity and Born charges with their ground state (16 atoms, 48 k-points, further k-points of its own for the field's response): 23 s on 16 vCPUs (AMD EPYC).", "pydefect, finite-size charge corrections, 11 runs: 2 to 3 s each on 4 vCPUs, summing to 25 s.", "Our DFT code, r²SCAN relaxation of a supercell's atoms, to compare its spins, 2 runs (80 atoms, 1 k-point): 1.7 min (3 steps) and 6.1 min (spin-polarised, 6 steps) on 4 vCPUs (Intel Xeon).", "Its runs, timed or not, include those on the perfect crystal, and any on an element, but not those behind its hull of competing phases."]}}